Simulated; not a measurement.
{"material": "amorphous TiO₂", "defect": "Zr in place of Ti", "method": "These results are calculated by density functional theory, in the hybrid HSE06 unless a key names another functional. The film is modelled by 6 periodic cells, with no surface, which were chosen from 8 for a low energy and a wide gap. First the learned potential PET-MAD-S 1.6 quenched them from the melt at about 50 K/ps, with springs to keep hot anions from pairing. r²SCAN then aged each by keeping whichever of over 100 local disturbances lowered it, and r²SCAN+rVV10 relaxed it to zero stress. Plain r²SCAN then relaxed its atoms once more. Each site is a random Ti atom of a cell. The film only relaxes about the defect, and isn't melted or annealed with it, so an impurity that was there during growth may be bonded otherwise. Our plane-wave PAW DFT code relaxed each charge at fixed volume and spin, first in r²SCAN (500 eV) from distorted starts and from the neighbouring charges' structures, and then in HSE06 (450 eV) from the best of those, at Γ. Spin–orbit coupling and zero-point motion are left out. Charged cells have Kumagai and Oba's correction, and vertical levels that of Gake et al., both in our own code, with the film's dielectric constants from perturbation theory in r²SCAN, at Γ in one to three of its cells.", "known_error": "In our tests, mostly on vacancies, H and main-group guests in oxides and nitrides, a site's thermodynamic level in HSE06 moved by 0.05 eV in VASP at the same structures (root mean square), by 0.2 in a cell four times as large, and by 0.2 with 60% more starts, which moved a mean of six sites by 0.1. Most hardly moved, and a few by 1 eV or more. Those starts moved HSE06's vertical levels by 0.4 eV, and formation energies in both HSE06 and r²SCAN by 0.2, apart from two sites in Si₃N₄. Where we compared them, HSE06's gaps of such cells lay from about 1.5 eV under measured ones (SiO₂ and AlN) to about 1 over (Nb₂O₅), so whether a level near an edge is in a real film's gap isn't settled.", "check_against_measurements": "In HSE06, eleven vertical levels in amorphous oxides were 0.9 eV from measured absorption, photoemission and detrapping energies (root mean square), which misses our bar of 0.6, though an absorption also has the attraction that these leave out. The error in a change was 1.2 eV, against 2.1 for predicting none. HSE06's thermodynamic levels in two silicate glasses failed against redox potentials in melts: under 80% of pairs were in order, and changes were worse than predicting none. A melt compensates each charge and these cells don't, and the errors follow the defect's charge, by about 1 eV for each unit.", "definitions": "A level is the Fermi level at which two relaxed charges are equal in energy, whatever barrier lies between them. A vertical level keeps the atoms of its first charge, and has no attraction between electron and hole. Each method's edges are its own highest filled and lowest empty levels of the same cell with nothing added. They can be tail states, and they and the film's own traps can lie on the miscoordinated atoms that a fast quench leaves. U is the level at which a charge gains an electron less that at which it loses one. It is given only at sites where every carrier is on or beside the defect, and the spin on the Zr changes in both steps with no bond between anions made or broken, so its mean needn't be the difference of the mean levels. A carrier counts as spread if under about half of it lies in a sphere of 15 atoms' volume. So small a cell can't hold a shallow, hydrogen-like state. A state with no unpaired electron is spin-restricted. Each method has its own state of each charge, which is the lowest that it found, except that one with a spread carrier has to be 0.7 eV lower to count, and one with a carrier trapped elsewhere 0.5 eV. Charges that weren't tried can be lower, as the film itself can trap further carriers. A bond is any contact within 0.45 Å of the covalent radii's sum that no third atom bridges at over 80°. Formation energies have the Fermi level at the method's own valence edge, and exchange atoms with ω-Zr and ω-Ti. They leave out what the glass itself gained, where undoing the defect shows a gain. If the Zr held all the change, its formal valence would be the charge plus 4. An atom's spin or share is that in its Voronoi cell.", "charges_tried": ["+1", "0", "−1"], "site": "4 of 6", "place_angstrom": [8.95, 6.79, 8.0], "bonds_of_the_Ti_that_was_there_in_r2scan": "O at 1.85, O at 1.88, O at 1.90, O at 1.98, O at 2.00, O at 2.24 Å", "the_host_cells_atoms_by_number_of_bonds_in_r2scan": {"O": {"2": 16, "3": 46, "4": 10}, "Ti": {"4": 2, "5": 7, "6": 22, "7": 5}}, "structure_before_relaxing_made_from_the_r2scan_host": {"lattice_angstrom": [[10.589, 0.21, 0.247], [0.209, 10.843, 0.093], [0.248, 0.098, 10.787]], "positions_angstrom": {"O1": [4.36, 4.48, 0.69], "O2": [4.4, 3.55, 3.91], "O3": [6.6, 5.68, 9.8], "O4": [8.26, 1.69, 6.59], "O5": [0.23, 1.23, 9.55], "O6": [7.53, 3.65, 0.26], "O7": [5.27, 7.75, 9.95], "O8": [6.3, 8.4, 4.4], "O9": [2.71, 1.0, 9.96], "O10": [9.65, 1.86, 1.42], "O11": [5.15, 6.38, 3.42], "O12": [9.17, 4.1, 5.79], "O13": [9.73, 1.47, 4.36], "O14": [2.16, 7.64, 7.29], "O15": [6.7, 1.44, 4.33], "O16": [5.92, 8.26, 1.43], "O17": [1.65, 4.91, 0.65], "O18": [1.21, 3.0, 5.16], "O19": [9.97, 8.36, 7.82], "O20": [5.02, 11.01, 8.32], "O21": [1.53, 2.36, 2.55], "O22": [9.52, 4.67, 0.93], "O23": [6.15, 6.33, 6.13], "O24": [5.36, 10.74, 5.59], "O25": [3.48, 8.51, 4.7], "O26": [8.58, 3.46, 3.26], "O27": [1.55, 10.95, 1.4], "O28": [8.72, 2.81, 9.04], "O29": [8.7, 8.13, 2.75], "O30": [2.65, 4.91, 3.05], "O31": [4.94, 8.17, 7.07], "O32": [1.84, 6.01, 9.26], "O33": [10.25, 10.26, 3.14], "O34": [4.23, 5.68, 8.46], "O35": [10.91, 2.48, 7.53], "O36": [5.1, 2.55, 6.89], "O37": [10.17, 9.68, 0.49], "O38": [9.34, 7.13, 9.93], "O39": [0.26, 6.91, 0.8], "O40": [6.67, 3.71, 5.25], "O41": [6.74, 1.2, 0.63], "O42": [2.88, 9.31, 10.65], "O43": [2.73, 1.71, 7.47], "O44": [11.11, 8.79, 5.41], "O45": [5.82, 2.89, 9.52], "O46": [7.45, 5.16, 7.65], "O47": [3.3, 1.69, 4.91], "O48": [8.9, 10.67, 8.82], "O49": [8.42, 9.99, 5.31], "O50": [7.3, 6.3, 1.31], "O51": [4.2, 1.84, 1.37], "O52": [4.95, 10.31, 0.23], "O53": [2.67, 10.22, 6.71], "O54": [0.58, 3.67, 9.79], "O55": [10.02, 5.3, 8.28], "O56": [1.89, 4.13, 7.5], "O57": [6.98, 10.3, 2.7], "O58": [10.8, 6.26, 3.55], "O59": [3.26, 3.32, 9.47], "O60": [7.68, 5.84, 3.73], "O61": [0.97, 5.72, 5.89], "O62": [1.43, 8.18, 2.59], "O63": [10.82, 11.07, 6.74], "O64": [1.62, 10.93, 4.31], "O65": [6.15, 3.85, 2.23], "O66": [8.93, 6.74, 6.02], "O67": [0.88, 9.55, 8.85], "O68": [3.35, 6.85, 1.35], "O69": [7.35, 7.69, 8.48], "O70": [3.64, 5.91, 5.79], "O71": [7.95, 9.17, 10.67], "O72": [3.68, 9.83, 2.31], "Ti73": [6.67, 10.25, 0.93], "Ti74": [4.72, 7.19, 5.14], "Ti75": [4.5, 4.93, 2.55], "Ti76": [3.33, 4.97, 10.17], "Ti77": [9.33, 1.34, 7.91], "Ti78": [10.54, 7.0, 5.12], "Ti79": [0.19, 1.1, 2.45], "Ti80": [3.29, 0.39, 0.86], "Ti81": [7.06, 7.41, 10.6], "Ti82": [7.59, 5.26, 5.56], "Ti83": [10.26, 8.7, 2.05], "Ti84": [9.67, 3.01, 10.75], "Ti85": [5.87, 6.61, 8.03], "Ti86": [2.47, 3.14, 3.86], "Ti87": [4.48, 9.92, 6.96], "Ti88": [1.69, 1.22, 5.97], "Ti89": [2.62, 5.83, 7.33], "Ti90": [1.63, 6.22, 1.99], "Ti91": [8.24, 2.57, 4.84], "Ti92": [4.11, 8.37, 0.59], "Ti93": [1.15, 9.03, 7.07], "Ti94": [7.24, 4.03, 9.18], "Ti95": [2.43, 9.41, 3.56], "Ti96": [5.74, 2.72, 0.76], "Ti97": [1.48, 10.5, 10.35], "Ti98": [6.82, 10.24, 4.49], "Ti99": [10.8, 4.31, 6.84], "Ti100": [9.6, 9.2, 9.55], "Ti101": [10.9, 5.87, 10.48], "Ti102": [1.59, 2.42, 8.87], "Ti103": [5.2, 2.29, 5.07], "Ti104": [4.44, 1.93, 8.4], "Ti105": [7.01, 7.44, 2.92], "Ti106": [10.11, 10.49, 5.02], "Ti107": [7.96, 4.62, 2.05], "Zr108": [8.95, 6.79, 8.0]}}, "gap_in_hse06_ev": 4.23, "gap_in_r2scan_ev": 2.96, "levels": [{"charges": "+1/0", "above_valence_edge_in_hse06_ev": 0.95, "below_conduction_edge_in_hse06_ev": 3.28, "above_valence_edge_in_r2scan_ev": 0.29, "notes_on_hse06": ["Here the spin changes on the atoms beside the Zr, and hardly on the Zr itself."]}, {"charges": "0/−1", "above_valence_edge_in_hse06_ev": 3.39, "below_conduction_edge_in_hse06_ev": 0.84, "above_valence_edge_in_r2scan_ev": 2.91, "notes_on_hse06": ["Here a carrier lies mainly on the film's atoms beyond the defect's first neighbours at charge −1, in a trap that the film has anyway or that the defect made."]}], "vertical_levels": [{"from_charge": "+1", "to_charge": "0", "above_valence_edge_in_hse06_ev": 2.8, "below_conduction_edge_in_hse06_ev": 1.44}], "states_in_hse06": [{"charge": "+1", "unpaired_electrons": 1, "carriers": "on or beside the defect", "lowest_of_the_charges_tried_at_fermi_levels": "below 0.95 eV", "formation_energy_in_r2scan_ev": -0.88, "correction_included_in_hse06_ev": 0.12, "bonds_of_the_added_Zr": "O at 2.04, O at 2.05, O at 2.05, O at 2.08, O at 2.12, O at 2.23, O at 2.48 Å", "atoms_with_most_spin": [{"atom": "O55", "spin": 0.57, "from_the_added_atom_angstrom": 2.0, "bonds": "Ti at 2.01, Zr at 2.04 Å"}, {"atom": "O46", "spin": 0.38, "from_the_added_atom_angstrom": 2.2, "bonds": "Ti at 1.92, Ti at 2.06, Zr at 2.23 Å"}], "other_minima": [{"uncorrected_energy_over_this_in_hse06_ev": 0.06, "unpaired_electrons": 1, "carriers": "some trapped elsewhere in the film"}, {"uncorrected_energy_over_this_in_hse06_ev": 0.29, "unpaired_electrons": 1}], "unpaired_electrons_tried_in_either_method": [1], "starts": {"HSE06": 5, "r²SCAN": 11}, "largest_force_ev_per_angstrom": 0.054, "relaxed_positions_of_atoms_that_moved_over_0.15_angstrom": {"O1": [4.32, 4.65, 0.69], "O12": [9.15, 4.16, 5.59], "O19": [9.94, 8.53, 7.79], "O23": [6.06, 6.23, 6.31], "O28": [8.67, 2.61, 9.14], "O38": [9.67, 7.05, 9.86], "O39": [0.24, 6.88, 1.01], "O46": [7.7, 4.94, 7.55], "O55": [9.66, 4.78, 8.25], "O56": [1.77, 4.21, 7.45], "O58": [10.99, 6.17, 3.78], "O61": [0.47, 5.94, 6.33], "O66": [8.71, 6.86, 5.83], "O68": [3.31, 7.0, 1.5], "O70": [3.48, 6.0, 5.83], "Ti78": [10.4, 7.08, 5.14], "Ti85": [5.67, 6.85, 8.07], "Ti89": [2.51, 5.93, 7.43], "Ti99": [10.8, 4.2, 6.7], "Ti101": [10.95, 5.87, 10.72], "Zr108": [9.04, 6.69, 7.91]}}, {"charge": "0", "unpaired_electrons": 0, "lowest_of_the_charges_tried_at_fermi_levels": "above 0.95 eV and below 3.39 eV", "formation_energy_in_r2scan_ev": -0.59, "bonds_of_the_added_Zr": "O at 1.97, O at 2.02, O at 2.06, O at 2.09, O at 2.10, O at 2.29 Å", "unpaired_electrons_tried_in_either_method": [0], "starts": {"HSE06": 4, "r²SCAN": 11}, "largest_force_ev_per_angstrom": 0.034, "relaxed_positions_of_atoms_that_moved_over_0.15_angstrom": {"O7": [5.1, 7.69, 10.13], "O19": [9.84, 8.64, 7.78], "O38": [9.65, 7.15, 9.84], "O48": [8.9, 10.84, 8.95], "O55": [10.05, 5.18, 8.05], "O58": [10.77, 5.93, 3.51], "O62": [1.2, 7.95, 2.96], "O66": [9.05, 6.76, 5.79], "O68": [3.23, 6.98, 1.59], "O69": [7.23, 7.67, 8.58], "O72": [3.47, 9.77, 2.34], "Ti78": [10.66, 7.01, 4.9], "Ti81": [6.84, 7.42, 10.6], "Ti92": [3.97, 8.41, 0.78], "Ti95": [2.34, 9.34, 3.69], "Ti99": [10.87, 4.34, 6.7]}}, {"charge": "−1", "unpaired_electrons": 1, "carriers": "some trapped elsewhere in the film", "lowest_of_the_charges_tried_at_fermi_levels": "above 3.39 eV", "formation_energy_in_r2scan_ev": 2.32, "correction_included_in_hse06_ev": -0.08, "bonds_of_the_added_Zr": "O at 1.96, O at 2.01, O at 2.07, O at 2.07, O at 2.11, O at 2.27 Å", "atoms_with_most_spin": [{"atom": "Ti88", "spin": 0.86, "from_the_added_atom_angstrom": 6.6, "bonds": "O at 2.03, O at 2.04, O at 2.09, O at 2.13, O at 2.14, O at 2.18, O at 2.23 Å"}], "other_minima": [{"uncorrected_energy_over_this_in_hse06_ev": 0.08, "unpaired_electrons": 1}, {"uncorrected_energy_over_this_in_hse06_ev": 0.47, "unpaired_electrons": 1}], "unpaired_electrons_tried_in_either_method": [1], "starts": {"HSE06": 3, "r²SCAN": 9}, "largest_force_ev_per_angstrom": 0.024, "relaxed_positions_of_atoms_that_moved_over_0.15_angstrom": {"O1": [4.31, 4.69, 0.67], "O5": [0.34, 1.38, 9.47], "O7": [5.09, 7.71, 10.17], "O9": [2.76, 0.92, 10.3], "O10": [9.86, 1.96, 1.41], "O12": [9.21, 4.1, 5.57], "O14": [1.97, 7.61, 7.32], "O18": [1.33, 3.01, 4.93], "O19": [9.78, 8.67, 7.82], "O21": [1.9, 1.9, 2.42], "O23": [6.29, 6.39, 6.1], "O24": [5.38, 10.5, 5.72], "O26": [8.45, 3.36, 3.15], "O27": [1.4, 10.68, 1.45], "O30": [2.69, 4.74, 2.96], "O35": [10.93, 2.59, 7.38], "O38": [9.62, 7.08, 9.84], "O42": [2.77, 9.16, 10.63], "O47": [3.51, 1.66, 4.89], "O48": [8.88, 10.92, 8.98], "O51": [4.29, 1.95, 1.49], "O52": [4.81, 10.35, 0.53], "O54": [0.51, 3.84, 9.69], "O55": [10.1, 5.22, 7.89], "O56": [1.95, 4.18, 7.35], "O58": [10.76, 5.91, 3.48], "O61": [1.09, 5.82, 5.68], "O62": [1.13, 7.93, 3.01], "O66": [9.07, 6.78, 5.78], "O68": [3.22, 7.01, 1.67], "O69": [7.21, 7.66, 8.59], "O72": [3.45, 9.75, 2.42], "Ti78": [10.67, 7.02, 4.86], "Ti80": [3.11, 0.57, 1.2], "Ti81": [6.82, 7.43, 10.61], "Ti82": [7.69, 5.27, 5.45], "Ti86": [2.65, 2.95, 3.75], "Ti87": [4.45, 9.85, 7.09], "Ti92": [3.94, 8.45, 0.8], "Ti95": [2.31, 9.26, 3.74], "Ti99": [10.89, 4.37, 6.55], "Ti100": [9.49, 9.39, 9.57], "Ti102": [1.53, 2.6, 8.67]}}]}